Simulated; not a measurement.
{"material": "amorphous Al₂Si₂O₇ on GaN", "family": "amorphous insulators on GaN and silicon carbide", "design": {"channel": "GaN", "host": "Si", "guest": "Al", "share": 0.5, "nitrogen": 0}, "what": "one periodic stack of amorphous Al₂Si₂O₇ and GaN(0001), with two interfaces", "formula": "Al22Ga120H18N120O86Si22", "method": "Quenched from the melt with the learned potential PET-MAD, and partly relaxed in r²SCAN with the channel's inner planes held. The barriers use this stack's line-up, HSE06 edges for the channel, and dielectric-dependent PBE0 edges for the vibrating glass. The channel is two mirrored halves, whose backs are capped with hydrogen and face each other across a gap.", "check_against_measurements": {"summary": "Barriers for holes were compared with 18 photoemission values from three groups, mostly of simple oxides on GaN. A change of insulator within one group's values was 0.63 eV off, against 1.03 eV for predicting no change, but among the metal oxides alone it was hardly better than predicting no change. Barriers for electrons failed the same check (1.6 eV off, no better than no change), and oxynitrides, the interface's own dipole and the other properties are unchecked.", "properties": {"barrier for holes": {"bar": "missed, with an error in a change of 0.63 eV, where 0.5 was allowed and predicting no change gives 1.03", "least_change_taken_as_resolved": "0.65 eV"}}, "failed": {"barrier for electrons": "an error in a change of 1.63 eV, against a bar of 0.50 and 1.60 for predicting no change"}}, "known_limit": "Against 12 measured cases on GaN and SiC, ten of this method's conduction edges were within about 0.8 eV, as often high as low. MgO's was about 3 eV too low, and that of an oxide of Al and Ti 1.5 eV too high. So a change in the barrier for electrons between insulators was no better than predicting none.", "caveats": ["By our own rule, a cell is partly crystallised if its cations' strongest Bragg peak is over half a perfect crystal's. Glassy ones have 0.15 to 0.4 of it, and some lie between.", "The hybrid's gaps of these glasses can miss those of real films by about 2 eV either way. Silica's is 9.9 eV against a measured 8.9 (Afanas'ev and Stesmans, 2000), and MgO's barriers on GaN are 2.3 eV for holes and 0.1 for electrons, against a measured 1.2 and 2.8 (Supardan and colleagues, 2019)."], "against_photoemission": "This very pair wasn't compared. In the check's Al₂O₃ on GaN, the insulator's conduction edge over the channel's valence edge is 0.13 eV above the median of 3 series of measurements (whose values span 0.8 eV), and the barrier for holes is within 0.1 eV of the median of 2 series of measurements (whose values span 0.8 eV). In the check's Al₀.₆₄Ti₀.₃₆O₁.₆₈ on GaN, the insulator's conduction edge over the channel's valence edge is 1.55 eV above one group's measured value, and the barrier for holes is 0.66 eV above one group's measured value. In the check's SiO₂ on GaN, the barrier for holes is within 0.1 eV of the median of 2 series of measurements (whose values span 1.2 eV). This design may miss by another amount.", "quench_ps": 13.8, "partly_crystallised": false, "strongest_bragg_peak_of_the_cations": 0.186, "barriers_ev": {"electrons": 3.414, "holes": 1.987}, "r2scan_gap_at_one_k_point_ev": 1.631, "largest_force_left_ev_angstrom": 0.099, "structure_from_learned_potential": {"lattice_angstrom": [[9.567, 5.524, 0.0], [-9.567, 5.524, 0.0], [0.0, 0.0, 46.75]], "sites_fractional": [["Ga", 0.0083, 0.4993, 0.601], ["Ga", 0.1659, 0.8352, 0.6005], ["Ga", 0.005, 0.0047, 0.6002], ["Ga", 0.1741, 0.3352, 0.6004], ["Ga", 0.3402, 0.6666, 0.5996], ["Ga", 0.3494, 0.1675, 0.6008], ["Ga", 0.5056, 0.5035, 0.6002], ["Ga", 0.668, 0.8367, 0.6002], ["Ga", 0.4994, 0.0039, 0.5958], ["Ga", 0.6724, 0.3376, 0.5988], ["Ga", 0.8382, 0.6667, 0.5994], ["Ga", 0.8435, 0.175, 0.5989], ["N", 0.173, 0.6708, 0.5873], ["N", 0.3302, 0.9956, 0.5852], ["N", 0.1786, 0.1679, 0.5878], ["N", 0.3412, 0.5032, 0.5856], ["N", 0.5006, 0.8368, 0.5858], ["N", 0.5055, 0.3355, 0.5857], ["N", 0.6743, 0.6734, 0.5864], ["N", 0.8365, 0.0036, 0.587], ["N", 0.6693, 0.1681, 0.5866], ["N", 0.8415, 0.4999, 0.5862], ["N", 0.0011, 0.8358, 0.5864], ["N", 0.0096, 0.3387, 0.5847], ["Ga", 0.1675, 0.6671, 0.5452], ["Ga", 0.3316, 0.9992, 0.5437], ["Ga", 0.1687, 0.1674, 0.5454], ["Ga", 0.3342, 0.5, 0.5445], ["Ga", 0.4996, 0.8326, 0.544], ["Ga", 0.5, 0.3337, 0.5444], ["Ga", 0.6675, 0.6673, 0.5448], ["Ga", 0.8337, 0.0002, 0.5449], ["Ga", 0.6678, 0.1676, 0.5441], ["Ga", 0.8351, 0.5001, 0.5445], ["Ga", 0.9999, 0.8337, 0.5447], ["Ga", 0.002, 0.3351, 0.5441], ["N", 0.0, 0.5, 0.5309], ["N", 0.1667, 0.8333, 0.5309], ["N", 0.0, 0.0, 0.5309], ["N", 0.1667, 0.3333, 0.5309], ["N", 0.3333, 0.6667, 0.5309], ["N", 0.3333, 0.1667, 0.5309], ["N", 0.5, 0.5, 0.5309], ["N", 0.6667, 0.8333, 0.5309], ["N", 0.5, 0.0, 0.5309], ["N", 0.6667, 0.3333, 0.5309], ["N", 0.8333, 0.6667, 0.5309], ["N", 0.8333, 0.1667, 0.5309], ["Ga", 0.0, 0.5, 0.489], ["Ga", 0.1667, 0.8333, 0.489], ["Ga", 0.0, 0.0, 0.489], ["Ga", 0.1667, 0.3333, 0.489], ["Ga", 0.3333, 0.6667, 0.489], ["Ga", 0.3333, 0.1667, 0.489], ["Ga", 0.5, 0.5, 0.489], ["Ga", 0.6667, 0.8333, 0.489], ["Ga", 0.5, 0.0, 0.489], ["Ga", 0.6667, 0.3333, 0.489], ["Ga", 0.8333, 0.6667, 0.489], ["Ga", 0.8333, 0.1667, 0.489], ["N", 0.1667, 0.6667, 0.4754], ["N", 0.3333, 1.0, 0.4754], ["N", 0.1667, 0.1667, 0.4754], ["N", 0.3333, 0.5, 0.4754], ["N", 0.5, 0.8333, 0.4754], ["N", 0.5, 0.3333, 0.4754], ["N", 0.6667, 0.6667, 0.4754], ["N", 0.8333, 1.0, 0.4754], ["N", 0.6667, 0.1667, 0.4754], ["N", 0.8333, 0.5, 0.4754], ["N", 0.0, 0.8333, 0.4754], ["N", 1.0, 0.3333, 0.4754], ["Ga", 0.1667, 0.6667, 0.4335], ["Ga", 0.3333, 1.0, 0.4335], ["Ga", 0.1667, 0.1667, 0.4335], ["Ga", 0.3333, 0.5, 0.4335], ["Ga", 0.5, 0.8333, 0.4335], ["Ga", 0.5, 0.3333, 0.4335], ["Ga", 0.6667, 0.6667, 0.4335], ["Ga", 0.8333, 1.0, 0.4335], ["Ga", 0.6667, 0.1667, 0.4335], ["Ga", 0.8333, 0.5, 0.4335], ["Ga", 0.0, 0.8333, 0.4335], ["Ga", 1.0, 0.3333, 0.4335], ["N", 0.0, 0.5, 0.4198], ["N", 0.1667, 0.8333, 0.4198], ["N", 0.0, 0.0, 0.4198], ["N", 0.1667, 0.3333, 0.4198], ["N", 0.3333, 0.6667, 0.4198], ["N", 0.3333, 0.1667, 0.4198], ["N", 0.5, 0.5, 0.4198], ["N", 0.6667, 0.8333, 0.4198], ["N", 0.5, 0.0, 0.4198], ["N", 0.6667, 0.3333, 0.4198], ["N", 0.8333, 0.6667, 0.4198], ["N", 0.8333, 0.1667, 0.4198], ["Ga", 0.0, 0.5, 0.3779], ["Ga", 0.1667, 0.8333, 0.3779], ["Ga", 0.0, 0.0, 0.3779], ["Ga", 0.1667, 0.3333, 0.3779], ["Ga", 0.3333, 0.6667, 0.3779], ["Ga", 0.3333, 0.1667, 0.3779], ["Ga", 0.5, 0.5, 0.3779], ["Ga", 0.6667, 0.8333, 0.3779], ["Ga", 0.5, 0.0, 0.3779], ["Ga", 0.6667, 0.3333, 0.3779], ["Ga", 0.8333, 0.6667, 0.3779], ["Ga", 0.8333, 0.1667, 0.3779], ["N", 0.1667, 0.6667, 0.3642], ["N", 0.3333, 1.0, 0.3642], ["N", 0.1667, 0.1667, 0.3642], ["N", 0.3333, 0.5, 0.3642], ["N", 0.5, 0.8333, 0.3642], ["N", 0.5, 0.3333, 0.3642], ["N", 0.6667, 0.6667, 0.3642], ["N", 0.8333, 1.0, 0.3642], ["N", 0.6667, 0.1667, 0.3642], ["N", 0.8333, 0.5, 0.3642], ["N", 0.0, 0.8333, 0.3642], ["N", 1.0, 0.3333, 0.3642], ["H", 0.3333, 1.0, 0.3424], ["H", 0.1667, 0.1667, 0.3424], ["H", 0.3333, 0.5, 0.3424], ["H", 0.5, 0.8333, 0.3424], ["H", 0.6667, 0.6667, 0.3424], ["H", 0.6667, 0.1667, 0.3424], ["H", 0.8333, 0.5, 0.3424], ["H", 0.0, 0.8333, 0.3424], ["H", 1.0, 0.3333, 0.3424], ["Ga", 0.9914, 0.4917, 0.9989], ["Ga", 0.1665, 0.8305, 0.9996], ["Ga", 0.0029, 0.0045, 0.9994], ["Ga", 0.1675, 0.3291, 0.9987], ["Ga", 0.3258, 0.6639, 0.0023], ["Ga", 0.3256, 0.174, 0.9979], ["Ga", 0.4909, 0.4982, 0.9985], ["Ga", 0.6598, 0.8318, 0.0007], ["Ga", 0.495, 0.0064, 0.0009], ["Ga", 0.6629, 0.3345, 0.9974], ["Ga", 0.8314, 0.6667, 0.0071], ["Ga", 0.83, 0.1668, 0.9993], ["N", 0.1579, 0.6582, 0.0144], ["N", 0.3277, 0.9966, 0.0145], ["N", 0.1605, 0.1624, 0.0163], ["N", 0.3287, 0.5005, 0.014], ["N", 0.4957, 0.8351, 0.013], ["N", 0.498, 0.3374, 0.013], ["N", 0.6648, 0.6689, 0.014], ["N", 0.8284, 0.9966, 0.0119], ["N", 0.6659, 0.1699, 0.0135], ["N", 0.827, 0.4983, 0.0138], ["N", 0.9994, 0.8342, 0.0128], ["N", 0.9986, 0.3279, 0.0137], ["Ga", 0.1649, 0.6651, 0.0557], ["Ga", 0.3325, 0.0002, 0.0554], ["Ga", 0.1671, 0.1669, 0.0562], ["Ga", 0.3321, 0.4987, 0.0555], ["Ga", 0.4993, 0.8341, 0.0557], ["Ga", 0.4993, 0.3333, 0.0545], ["Ga", 0.6647, 0.6663, 0.0563], ["Ga", 0.8338, 0.0004, 0.0549], ["Ga", 0.6672, 0.1678, 0.0552], ["Ga", 0.8324, 0.4974, 0.0559], ["Ga", 0.0023, 0.8359, 0.0557], ["Ga", 0.0009, 0.3324, 0.055], ["N", 0.0, 0.5, 0.0692], ["N", 0.1667, 0.8333, 0.0692], ["N", 0.0, 0.0, 0.0692], ["N", 0.1667, 0.3333, 0.0692], ["N", 0.3333, 0.6667, 0.0692], ["N", 0.3333, 0.1667, 0.0692], ["N", 0.5, 0.5, 0.0692], ["N", 0.6667, 0.8333, 0.0692], ["N", 0.5, 0.0, 0.0692], ["N", 0.6667, 0.3333, 0.0692], ["N", 0.8333, 0.6667, 0.0692], ["N", 0.8333, 0.1667, 0.0692], ["Ga", 0.0, 0.5, 0.1111], ["Ga", 0.1667, 0.8333, 0.1111], ["Ga", 0.0, 0.0, 0.1111], ["Ga", 0.1667, 0.3333, 0.1111], ["Ga", 0.3333, 0.6667, 0.1111], ["Ga", 0.3333, 0.1667, 0.1111], ["Ga", 0.5, 0.5, 0.1111], ["Ga", 0.6667, 0.8333, 0.1111], ["Ga", 0.5, 0.0, 0.1111], ["Ga", 0.6667, 0.3333, 0.1111], ["Ga", 0.8333, 0.6667, 0.1111], ["Ga", 0.8333, 0.1667, 0.1111], ["N", 0.1667, 0.6667, 0.1248], ["N", 0.3333, 1.0, 0.1248], ["N", 0.1667, 0.1667, 0.1248], ["N", 0.3333, 0.5, 0.1248], ["N", 0.5, 0.8333, 0.1248], ["N", 0.5, 0.3333, 0.1248], ["N", 0.6667, 0.6667, 0.1248], ["N", 0.8333, 1.0, 0.1248], ["N", 0.6667, 0.1667, 0.1248], ["N", 0.8333, 0.5, 0.1248], ["N", 0.0, 0.8333, 0.1248], ["N", 1.0, 0.3333, 0.1248], ["Ga", 0.1667, 0.6667, 0.1667], ["Ga", 0.3333, 1.0, 0.1667], ["Ga", 0.1667, 0.1667, 0.1667], ["Ga", 0.3333, 0.5, 0.1667], ["Ga", 0.5, 0.8333, 0.1667], ["Ga", 0.5, 0.3333, 0.1667], ["Ga", 0.6667, 0.6667, 0.1667], ["Ga", 0.8333, 1.0, 0.1667], ["Ga", 0.6667, 0.1667, 0.1667], ["Ga", 0.8333, 0.5, 0.1667], ["Ga", 0.0, 0.8333, 0.1667], ["Ga", 1.0, 0.3333, 0.1667], ["N", 0.0, 0.5, 0.1804], ["N", 0.1667, 0.8333, 0.1804], ["N", 0.0, 0.0, 0.1804], ["N", 0.1667, 0.3333, 0.1804], ["N", 0.3333, 0.6667, 0.1804], ["N", 0.3333, 0.1667, 0.1804], ["N", 0.5, 0.5, 0.1804], ["N", 0.6667, 0.8333, 0.1804], ["N", 0.5, 0.0, 0.1804], ["N", 0.6667, 0.3333, 0.1804], ["N", 0.8333, 0.6667, 0.1804], ["N", 0.8333, 0.1667, 0.1804], ["Ga", 0.0, 0.5, 0.2222], ["Ga", 0.1667, 0.8333, 0.2222], ["Ga", 0.0, 0.0, 0.2222], ["Ga", 0.1667, 0.3333, 0.2222], ["Ga", 0.3333, 0.6667, 0.2222], ["Ga", 0.3333, 0.1667, 0.2222], ["Ga", 0.5, 0.5, 0.2222], ["Ga", 0.6667, 0.8333, 0.2222], ["Ga", 0.5, 0.0, 0.2222], ["Ga", 0.6667, 0.3333, 0.2222], ["Ga", 0.8333, 0.6667, 0.2222], ["Ga", 0.8333, 0.1667, 0.2222], ["N", 0.1667, 0.6667, 0.2359], ["N", 0.3333, 1.0, 0.2359], ["N", 0.1667, 0.1667, 0.2359], ["N", 0.3333, 0.5, 0.2359], ["N", 0.5, 0.8333, 0.2359], ["N", 0.5, 0.3333, 0.2359], ["N", 0.6667, 0.6667, 0.2359], ["N", 0.8333, 1.0, 0.2359], ["N", 0.6667, 0.1667, 0.2359], ["N", 0.8333, 0.5, 0.2359], ["N", 0.0, 0.8333, 0.2359], ["N", 1.0, 0.3333, 0.2359], ["H", 0.3333, 1.0, 0.2577], ["H", 0.1667, 0.1667, 0.2577], ["H", 0.3333, 0.5, 0.2577], ["H", 0.5, 0.8333, 0.2577], ["H", 0.6667, 0.6667, 0.2577], ["H", 0.6667, 0.1667, 0.2577], ["H", 0.8333, 0.5, 0.2577], ["H", 0.0, 0.8333, 0.2577], ["H", 1.0, 0.3333, 0.2577], ["O", 0.2184, 0.366, 0.8272], ["O", 0.7488, 0.202, 0.8622], ["O", 0.6118, 0.3092, 0.9597], ["Si", 0.1394, 0.1193, 0.7213], ["Si", 0.4859, 0.6878, 0.9457], ["Al", 0.1917, 0.299, 0.8637], ["Al", 0.1387, 0.5707, 0.8854], ["O", 0.5307, 0.0437, 0.9594], ["O", 0.2104, 0.6363, 0.8237], ["O", 0.6698, 0.3489, 0.6395], ["Si", 0.5026, 0.9102, 0.7889], ["Al", 0.4057, 0.533, 0.8844], ["O", 0.7631, 0.7675, 0.7234], ["Al", 0.4136, 0.6474, 0.7579], ["O", 0.4303, 0.1267, 0.6339], ["O", 0.8625, 0.3279, 0.6869], ["O", 0.0321, 0.0456, 0.7473], ["Si", 0.8148, 0.1945, 0.6658], ["Al", 0.0179, 0.5305, 0.8255], ["O", 0.5457, 0.2603, 0.6877], ["O", 0.3973, 0.5619, 0.7933], ["O", 0.9324, 0.3086, 0.9061], ["O", 0.9837, 0.859, 0.859], ["O", 0.4598, 0.6196, 0.8508], ["O", 0.2833, 0.0907, 0.7856], ["Si", 0.3648, 0.1923, 0.7607], ["O", 0.3478, 0.8542, 0.9241], ["O", 0.9003, 0.6112, 0.8184], ["O", 0.7331, 0.7375, 0.8235], ["O", 0.5567, 0.6972, 0.6846], ["O", 0.1768, 0.3584, 0.6378], ["O", 0.613, 0.8552, 0.955], ["Al", 0.3199, 0.8287, 0.8356], ["O", 0.0121, 0.3402, 0.733], ["Al", 0.0348, 0.2688, 0.8175], ["Al", 0.187, 0.5007, 0.654], ["O", 0.5275, 0.5955, 0.9647], ["O", 0.2035, 0.9081, 0.8318], ["O", 0.8774, 0.2442, 0.6347], ["Si", 0.708, 0.7112, 0.6917], ["O", 0.7591, 0.3853, 0.7889], ["O", 0.5172, 0.0148, 0.7193], ["Al", 0.3177, 0.1849, 0.8956], ["Si", 0.1459, 0.972, 0.8574], ["O", 0.6257, 0.8477, 0.6373], ["Al", 0.0078, 0.6651, 0.6556], ["O", 0.0786, 0.2953, 0.956], ["O", 0.1753, 0.493, 0.69], ["O", 0.1888, 0.1917, 0.9166], ["Si", 0.5004, 0.7592, 0.6594], ["Si", 0.6487, 0.0153, 0.9431], ["Al", 0.335, 0.9018, 0.8901], ["O", 0.0756, 0.0206, 0.6908], ["O", 0.5674, 0.6151, 0.7583], ["O", 0.6394, 0.0308, 0.9103], ["O", 0.4435, 0.8495, 0.6745], ["O", 0.1756, 0.2708, 0.7111], ["O", 0.9833, 0.4704, 0.8629], ["O", 0.6232, 0.0708, 0.7863], ["O", 0.9151, 0.4211, 0.9647], ["Si", 0.9366, 0.9974, 0.669], ["Si", 0.7394, 0.7302, 0.7565], ["O", 0.0583, 0.5477, 0.6408], ["O", 0.1868, 0.1352, 0.8577], ["Al", 0.1915, 0.9093, 0.7895], ["O", 0.3373, 0.1014, 0.9632], ["O", 0.0027, 0.2392, 0.8567], ["O", 0.2297, 0.7419, 0.8713], ["Si", 0.1527, 0.1987, 0.9491], ["O", 0.2859, 0.5137, 0.7399], ["Al", 0.9039, 0.7846, 0.827], ["O", 0.8487, 0.6262, 0.6383], ["Si", 0.5573, 0.2018, 0.657], ["Si", 0.3858, 0.8986, 0.7016], ["Al", 0.6777, 0.5053, 0.6533], ["O", 0.0122, 0.9021, 0.7982], ["O", 0.5999, 0.4791, 0.8035], ["O", 0.6439, 0.1185, 0.6614], ["O", 0.5427, 0.5128, 0.6374], ["O", 0.3378, 0.6761, 0.9602], ["O", 0.1315, 0.8346, 0.6399], ["Si", 0.4876, 0.4878, 0.7836], ["Si", 0.2297, 0.7239, 0.9414], ["O", 0.9863, 0.3857, 0.807], ["Si", 0.9594, 0.9937, 0.7791], ["O", 0.9773, 0.1225, 0.7969], ["O", 0.287, 0.1338, 0.73], ["O", 0.3863, 0.3458, 0.7675], ["O", 0.2419, 0.9924, 0.8863], ["Al", 0.9373, 0.3097, 0.9426], ["O", 0.8703, 0.092, 0.6787], ["O", 0.3561, 0.6466, 0.6403], ["O", 0.957, 0.5398, 0.726], ["O", 0.4915, 0.8214, 0.7609], ["O", 0.3711, 0.3587, 0.8803], ["O", 0.0463, 0.0436, 0.9618], ["O", 0.4694, 0.6498, 0.9129], ["O", 0.2241, 0.4736, 0.8788], ["Al", 0.3125, 0.5507, 0.8265], ["O", 0.512, 0.8283, 0.8174], ["O", 0.1456, 0.7646, 0.9633], ["O", 0.8021, 0.6367, 0.769], ["O", 0.5221, 0.2203, 0.7536], ["O", 0.7982, 0.1335, 0.9577], ["O", 0.1305, 0.5933, 0.9218], ["O", 0.3187, 0.986, 0.6868], ["Al", 0.5717, 0.1888, 0.7186], ["O", 0.1168, 0.8042, 0.759], ["Si", 0.9053, 0.296, 0.8723], ["Al", 0.6754, 0.2302, 0.7717], ["Al", 0.0972, 0.7137, 0.7274], ["Si", 0.4831, 0.168, 0.9467], ["O", 0.2869, 0.3001, 0.9707], ["Al", 0.6382, 0.026, 0.8722], ["Si", 0.1672, 0.4102, 0.7185], ["O", 0.0129, 0.0261, 0.6389], ["O", 0.0473, 0.7488, 0.6898], ["O", 0.7035, 0.566, 0.6877], ["O", 0.6906, 0.9096, 0.8638], ["O", 0.7961, 0.8785, 0.772], ["O", 0.8268, 0.8342, 0.6717], ["O", 0.4584, 0.179, 0.9133], ["Al", 0.155, 0.9176, 0.6744], ["Al", 0.6177, 0.7811, 0.8391], ["O", 0.2707, 0.7639, 0.7183], ["Si", 0.8997, 0.3789, 0.7206], ["Si", 0.7646, 0.5274, 0.7954], ["O", 0.4571, 0.9581, 0.8618], ["O", 0.3491, 0.8902, 0.7972], ["O", 0.7462, 0.27, 0.7353]]}, "structure_after_r2scan": {"lattice_angstrom": [[9.567, 5.524, 0.0], [-9.567, 5.524, 0.0], [0.0, 0.0, 46.75]], "sites_fractional": [["Ga", 0.0082, 0.4996, 0.6011], ["Ga", 0.165, 0.8341, 0.6007], ["Ga", 0.0029, 0.0027, 0.6006], ["Ga", 0.1731, 0.3363, 0.6005], ["Ga", 0.3414, 0.6684, 0.5999], ["Ga", 0.3418, 0.1655, 0.5969], ["Ga", 0.5051, 0.5025, 0.6007], ["Ga", 0.6663, 0.8373, 0.6003], ["Ga", 0.498, 0.0099, 0.6005], ["Ga", 0.6726, 0.3346, 0.599], ["Ga", 0.8364, 0.6652, 0.6], ["Ga", 0.843, 0.1745, 0.5993], ["N", 0.1729, 0.6705, 0.5874], ["N", 0.3279, 0.995, 0.585], ["N", 0.1733, 0.1677, 0.5872], ["N", 0.3418, 0.5041, 0.5857], ["N", 0.4995, 0.8415, 0.5869], ["N", 0.5047, 0.3331, 0.5859], ["N", 0.673, 0.6727, 0.5867], ["N", 0.8363, 0.0031, 0.5872], ["N", 0.6705, 0.1674, 0.5865], ["N", 0.8402, 0.4994, 0.5863], ["N", 0.9996, 0.8343, 0.5867], ["N", 0.0089, 0.3389, 0.5849], ["Ga", 0.1676, 0.6671, 0.5453], ["Ga", 0.3323, 0.9983, 0.5437], ["Ga", 0.1671, 0.1672, 0.5448], ["Ga", 0.3344, 0.5004, 0.5447], ["Ga", 0.4994, 0.8344, 0.5449], ["Ga", 0.5009, 0.3342, 0.5442], ["Ga", 0.6677, 0.6676, 0.545], ["Ga", 0.8334, 0.0002, 0.5451], ["Ga", 0.6672, 0.1664, 0.5447], ["Ga", 0.835, 0.5, 0.5446], ["Ga", 0.9997, 0.8334, 0.5449], ["Ga", 0.0015, 0.335, 0.5442], ["N", 0.0, 0.5, 0.5309], ["N", 0.1667, 0.8333, 0.5309], ["N", 0.0, 0.0, 0.5309], ["N", 0.1667, 0.3333, 0.5309], ["N", 0.3333, 0.6667, 0.5309], ["N", 0.3333, 0.1667, 0.5309], ["N", 0.5, 0.5, 0.5309], ["N", 0.6667, 0.8333, 0.5309], ["N", 0.5, 0.0, 0.5309], ["N", 0.6667, 0.3333, 0.5309], ["N", 0.8333, 0.6667, 0.5309], ["N", 0.8333, 0.1667, 0.5309], ["Ga", 0.0, 0.5, 0.489], ["Ga", 0.1667, 0.8333, 0.489], ["Ga", 0.0, 0.0, 0.489], ["Ga", 0.1667, 0.3333, 0.489], ["Ga", 0.3333, 0.6667, 0.489], ["Ga", 0.3333, 0.1667, 0.489], ["Ga", 0.5, 0.5, 0.489], ["Ga", 0.6667, 0.8333, 0.489], ["Ga", 0.5, 0.0, 0.489], ["Ga", 0.6667, 0.3333, 0.489], ["Ga", 0.8333, 0.6667, 0.489], ["Ga", 0.8333, 0.1667, 0.489], ["N", 0.1667, 0.6667, 0.4754], ["N", 0.3333, 1.0, 0.4754], ["N", 0.1667, 0.1667, 0.4754], ["N", 0.3333, 0.5, 0.4754], ["N", 0.5, 0.8333, 0.4754], ["N", 0.5, 0.3333, 0.4754], ["N", 0.6667, 0.6667, 0.4754], ["N", 0.8333, 1.0, 0.4754], ["N", 0.6667, 0.1667, 0.4754], ["N", 0.8333, 0.5, 0.4754], ["N", 0.0, 0.8333, 0.4754], ["N", 1.0, 0.3333, 0.4754], ["Ga", 0.1667, 0.6667, 0.4335], ["Ga", 0.3333, 1.0, 0.4335], ["Ga", 0.1667, 0.1667, 0.4335], ["Ga", 0.3333, 0.5, 0.4335], ["Ga", 0.5, 0.8333, 0.4335], ["Ga", 0.5, 0.3333, 0.4335], ["Ga", 0.6667, 0.6667, 0.4335], ["Ga", 0.8333, 1.0, 0.4335], ["Ga", 0.6667, 0.1667, 0.4335], ["Ga", 0.8333, 0.5, 0.4335], ["Ga", 0.0, 0.8333, 0.4335], ["Ga", 1.0, 0.3333, 0.4335], ["N", 0.0, 0.5, 0.4198], ["N", 0.1667, 0.8333, 0.4198], ["N", 0.0, 0.0, 0.4198], ["N", 0.1667, 0.3333, 0.4198], ["N", 0.3333, 0.6667, 0.4198], ["N", 0.3333, 0.1667, 0.4198], ["N", 0.5, 0.5, 0.4198], ["N", 0.6667, 0.8333, 0.4198], ["N", 0.5, 0.0, 0.4198], ["N", 0.6667, 0.3333, 0.4198], ["N", 0.8333, 0.6667, 0.4198], ["N", 0.8333, 0.1667, 0.4198], ["Ga", 0.0, 0.5, 0.3779], ["Ga", 0.1667, 0.8333, 0.3779], ["Ga", 0.0, 0.0, 0.3779], ["Ga", 0.1667, 0.3333, 0.3779], ["Ga", 0.3333, 0.6667, 0.3779], ["Ga", 0.3333, 0.1667, 0.3779], ["Ga", 0.5, 0.5, 0.3779], ["Ga", 0.6667, 0.8333, 0.3779], ["Ga", 0.5, 0.0, 0.3779], ["Ga", 0.6667, 0.3333, 0.3779], ["Ga", 0.8333, 0.6667, 0.3779], ["Ga", 0.8333, 0.1667, 0.3779], ["N", 0.1667, 0.6667, 0.3642], ["N", 0.3333, 1.0, 0.3642], ["N", 0.1667, 0.1667, 0.3642], ["N", 0.3333, 0.5, 0.3642], ["N", 0.5, 0.8333, 0.3642], ["N", 0.5, 0.3333, 0.3642], ["N", 0.6667, 0.6667, 0.3642], ["N", 0.8333, 1.0, 0.3642], ["N", 0.6667, 0.1667, 0.3642], ["N", 0.8333, 0.5, 0.3642], ["N", 0.0, 0.8333, 0.3642], ["N", 1.0, 0.3333, 0.3642], ["H", 0.3333, 1.0, 0.3424], ["H", 0.1667, 0.1667, 0.3424], ["H", 0.3333, 0.5, 0.3424], ["H", 0.5, 0.8333, 0.3424], ["H", 0.6667, 0.6667, 0.3424], ["H", 0.6667, 0.1667, 0.3424], ["H", 0.8333, 0.5, 0.3424], ["H", 0.0, 0.8333, 0.3424], ["H", 1.0, 0.3333, 0.3424], ["Ga", 0.9928, 0.4922, 0.9989], ["Ga", 0.1684, 0.8315, 0.9995], ["Ga", 0.0043, 0.0054, 0.9994], ["Ga", 0.1688, 0.3301, 0.9988], ["Ga", 0.3274, 0.6652, 0.002], ["Ga", 0.3271, 0.1749, 0.9978], ["Ga", 0.4914, 0.4987, 0.9985], ["Ga", 0.6611, 0.8313, 0.0007], ["Ga", 0.4967, 0.007, 0.0008], ["Ga", 0.6632, 0.3346, 0.9975], ["Ga", 0.8326, 0.6671, 0.0067], ["Ga", 0.8314, 0.1675, 0.9992], ["N", 0.1594, 0.6592, 0.0142], ["N", 0.3298, 0.9978, 0.0143], ["N", 0.1621, 0.1635, 0.0163], ["N", 0.3298, 0.5018, 0.0139], ["N", 0.4973, 0.8361, 0.0129], ["N", 0.4988, 0.3381, 0.0131], ["N", 0.6661, 0.6689, 0.0143], ["N", 0.8294, 0.9972, 0.0119], ["N", 0.6672, 0.1702, 0.0134], ["N", 0.8281, 0.4984, 0.0138], ["N", 0.0011, 0.8349, 0.0126], ["N", 0.9994, 0.3282, 0.0137], ["Ga", 0.1652, 0.6652, 0.0555], ["Ga", 0.3328, 0.0003, 0.0553], ["Ga", 0.1673, 0.167, 0.0562], ["Ga", 0.3321, 0.4989, 0.0554], ["Ga", 0.4993, 0.8343, 0.0555], ["Ga", 0.4993, 0.3334, 0.0545], ["Ga", 0.6649, 0.6663, 0.0563], ["Ga", 0.8339, 0.0005, 0.0548], ["Ga", 0.6673, 0.1679, 0.0552], ["Ga", 0.8323, 0.4975, 0.0558], ["Ga", 0.0025, 0.836, 0.0556], ["Ga", 0.0009, 0.3324, 0.055], ["N", 0.0, 0.5, 0.0692], ["N", 0.1667, 0.8333, 0.0692], ["N", 0.0, 0.0, 0.0692], ["N", 0.1667, 0.3333, 0.0692], ["N", 0.3333, 0.6667, 0.0692], ["N", 0.3333, 0.1667, 0.0692], ["N", 0.5, 0.5, 0.0692], ["N", 0.6667, 0.8333, 0.0692], ["N", 0.5, 0.0, 0.0692], ["N", 0.6667, 0.3333, 0.0692], ["N", 0.8333, 0.6667, 0.0692], ["N", 0.8333, 0.1667, 0.0692], ["Ga", 0.0, 0.5, 0.1111], ["Ga", 0.1667, 0.8333, 0.1111], ["Ga", 0.0, 0.0, 0.1111], ["Ga", 0.1667, 0.3333, 0.1111], ["Ga", 0.3333, 0.6667, 0.1111], ["Ga", 0.3333, 0.1667, 0.1111], ["Ga", 0.5, 0.5, 0.1111], ["Ga", 0.6667, 0.8333, 0.1111], ["Ga", 0.5, 0.0, 0.1111], ["Ga", 0.6667, 0.3333, 0.1111], ["Ga", 0.8333, 0.6667, 0.1111], ["Ga", 0.8333, 0.1667, 0.1111], ["N", 0.1667, 0.6667, 0.1248], ["N", 0.3333, 1.0, 0.1248], ["N", 0.1667, 0.1667, 0.1248], ["N", 0.3333, 0.5, 0.1248], ["N", 0.5, 0.8333, 0.1248], ["N", 0.5, 0.3333, 0.1248], ["N", 0.6667, 0.6667, 0.1248], ["N", 0.8333, 1.0, 0.1248], ["N", 0.6667, 0.1667, 0.1248], ["N", 0.8333, 0.5, 0.1248], ["N", 0.0, 0.8333, 0.1248], ["N", 1.0, 0.3333, 0.1248], ["Ga", 0.1667, 0.6667, 0.1667], ["Ga", 0.3333, 1.0, 0.1667], ["Ga", 0.1667, 0.1667, 0.1667], ["Ga", 0.3333, 0.5, 0.1667], ["Ga", 0.5, 0.8333, 0.1667], ["Ga", 0.5, 0.3333, 0.1667], ["Ga", 0.6667, 0.6667, 0.1667], ["Ga", 0.8333, 1.0, 0.1667], ["Ga", 0.6667, 0.1667, 0.1667], ["Ga", 0.8333, 0.5, 0.1667], ["Ga", 0.0, 0.8333, 0.1667], ["Ga", 1.0, 0.3333, 0.1667], ["N", 0.0, 0.5, 0.1804], ["N", 0.1667, 0.8333, 0.1804], ["N", 0.0, 0.0, 0.1804], ["N", 0.1667, 0.3333, 0.1804], ["N", 0.3333, 0.6667, 0.1804], ["N", 0.3333, 0.1667, 0.1804], ["N", 0.5, 0.5, 0.1804], ["N", 0.6667, 0.8333, 0.1804], ["N", 0.5, 0.0, 0.1804], ["N", 0.6667, 0.3333, 0.1804], ["N", 0.8333, 0.6667, 0.1804], ["N", 0.8333, 0.1667, 0.1804], ["Ga", 0.0, 0.5, 0.2222], ["Ga", 0.1667, 0.8333, 0.2222], ["Ga", 0.0, 0.0, 0.2222], ["Ga", 0.1667, 0.3333, 0.2222], ["Ga", 0.3333, 0.6667, 0.2222], ["Ga", 0.3333, 0.1667, 0.2222], ["Ga", 0.5, 0.5, 0.2222], ["Ga", 0.6667, 0.8333, 0.2222], ["Ga", 0.5, 0.0, 0.2222], ["Ga", 0.6667, 0.3333, 0.2222], ["Ga", 0.8333, 0.6667, 0.2222], ["Ga", 0.8333, 0.1667, 0.2222], ["N", 0.1667, 0.6667, 0.2359], ["N", 0.3333, 1.0, 0.2359], ["N", 0.1667, 0.1667, 0.2359], ["N", 0.3333, 0.5, 0.2359], ["N", 0.5, 0.8333, 0.2359], ["N", 0.5, 0.3333, 0.2359], ["N", 0.6667, 0.6667, 0.2359], ["N", 0.8333, 1.0, 0.2359], ["N", 0.6667, 0.1667, 0.2359], ["N", 0.8333, 0.5, 0.2359], ["N", 0.0, 0.8333, 0.2359], ["N", 1.0, 0.3333, 0.2359], ["H", 0.3333, 1.0, 0.2577], ["H", 0.1667, 0.1667, 0.2577], ["H", 0.3333, 0.5, 0.2577], ["H", 0.5, 0.8333, 0.2577], ["H", 0.6667, 0.6667, 0.2577], ["H", 0.6667, 0.1667, 0.2577], ["H", 0.8333, 0.5, 0.2577], ["H", 0.0, 0.8333, 0.2577], ["H", 1.0, 0.3333, 0.2577], ["O", 0.2215, 0.3695, 0.8273], ["O", 0.7549, 0.2119, 0.8619], ["O", 0.6122, 0.3103, 0.9598], ["Si", 0.1466, 0.1204, 0.7213], ["Si", 0.4906, 0.6925, 0.9456], ["Al", 0.1969, 0.3023, 0.8636], ["Al", 0.1482, 0.577, 0.885], ["O", 0.5331, 0.0462, 0.9594], ["O", 0.2133, 0.6386, 0.8233], ["O", 0.6738, 0.3403, 0.6399], ["Si", 0.5036, 0.913, 0.7891], ["Al", 0.411, 0.5355, 0.8844], ["O", 0.7684, 0.765, 0.7231], ["Al", 0.4182, 0.648, 0.7581], ["O", 0.46, 0.0985, 0.6327], ["O", 0.8781, 0.3292, 0.6877], ["O", 0.0393, 0.0495, 0.7473], ["Si", 0.8335, 0.1942, 0.6674], ["Al", 0.022, 0.5348, 0.8255], ["O", 0.5511, 0.2481, 0.6872], ["O", 0.4021, 0.5635, 0.7935], ["O", 0.9363, 0.3101, 0.9061], ["O", 0.9859, 0.8638, 0.8588], ["O", 0.4637, 0.623, 0.8509], ["O", 0.2848, 0.0937, 0.7856], ["Si", 0.3716, 0.1948, 0.7609], ["O", 0.3557, 0.8582, 0.9236], ["O", 0.9036, 0.6155, 0.8188], ["O", 0.7355, 0.7475, 0.8235], ["O", 0.5614, 0.6896, 0.6841], ["O", 0.1833, 0.3588, 0.6379], ["O", 0.6162, 0.8599, 0.9543], ["Al", 0.3289, 0.834, 0.8352], ["O", 0.0217, 0.3413, 0.7341], ["Al", 0.0379, 0.2722, 0.8175], ["Al", 0.1905, 0.4996, 0.6542], ["O", 0.532, 0.6024, 0.9653], ["O", 0.2067, 0.9096, 0.832], ["O", 0.8876, 0.2366, 0.6356], ["Si", 0.7134, 0.7064, 0.6916], ["O", 0.7622, 0.3882, 0.7887], ["O", 0.5155, 0.009, 0.721], ["Al", 0.3188, 0.1856, 0.8952], ["Si", 0.1489, 0.9733, 0.8575], ["O", 0.6287, 0.8447, 0.6378], ["Al", 0.0085, 0.6604, 0.6559], ["O", 0.0805, 0.2968, 0.9561], ["O", 0.1797, 0.4926, 0.6902], ["O", 0.192, 0.1936, 0.9167], ["Si", 0.5043, 0.7554, 0.66], ["Si", 0.6517, 0.0198, 0.9427], ["Al", 0.3419, 0.9083, 0.8898], ["O", 0.0827, 0.0161, 0.6914], ["O", 0.5737, 0.6189, 0.7586], ["O", 0.6438, 0.0402, 0.9101], ["O", 0.4507, 0.8443, 0.6766], ["O", 0.1806, 0.2701, 0.7102], ["O", 0.9913, 0.4767, 0.8631], ["O", 0.6278, 0.0724, 0.7872], ["O", 0.9211, 0.4258, 0.9644], ["Si", 0.9456, 0.9935, 0.6697], ["Si", 0.7453, 0.7329, 0.7564], ["O", 0.0603, 0.5445, 0.6409], ["O", 0.1939, 0.1385, 0.8584], ["Al", 0.1935, 0.9118, 0.7895], ["O", 0.3391, 0.1032, 0.9631], ["O", 0.0073, 0.2427, 0.8568], ["O", 0.2439, 0.7473, 0.871], ["Si", 0.1552, 0.2009, 0.9492], ["O", 0.2956, 0.5132, 0.7395], ["Al", 0.9047, 0.7894, 0.8269], ["O", 0.8489, 0.6198, 0.6385], ["Si", 0.5743, 0.1893, 0.6575], ["Si", 0.3873, 0.8929, 0.7027], ["Al", 0.6783, 0.4959, 0.6537], ["O", 0.0153, 0.9059, 0.7983], ["O", 0.6073, 0.486, 0.8043], ["O", 0.6636, 0.1128, 0.6646], ["O", 0.5445, 0.5035, 0.6375], ["O", 0.3418, 0.6797, 0.96], ["O", 0.1319, 0.8302, 0.6403], ["Si", 0.4949, 0.492, 0.7839], ["Si", 0.2363, 0.729, 0.9409], ["O", 0.9866, 0.3875, 0.8075], ["Si", 0.964, 0.9978, 0.7788], ["O", 0.9808, 0.1263, 0.7968], ["O", 0.2953, 0.1377, 0.73], ["O", 0.3968, 0.3497, 0.7677], ["O", 0.2401, 0.9899, 0.8869], ["Al", 0.9404, 0.3123, 0.9425], ["O", 0.8878, 0.0927, 0.6808], ["O", 0.359, 0.6465, 0.6407], ["O", 0.9595, 0.5365, 0.7276], ["O", 0.4961, 0.8215, 0.7619], ["O", 0.3757, 0.3614, 0.8806], ["O", 0.0483, 0.0463, 0.962], ["O", 0.4741, 0.6515, 0.913], ["O", 0.2293, 0.4759, 0.879], ["Al", 0.3166, 0.5545, 0.8265], ["O", 0.5047, 0.8301, 0.8187], ["O", 0.1544, 0.7716, 0.9629], ["O", 0.8083, 0.6402, 0.7691], ["O", 0.5274, 0.2186, 0.754], ["O", 0.8003, 0.1366, 0.9578], ["O", 0.1365, 0.5987, 0.9213], ["O", 0.3219, 0.9788, 0.6866], ["Al", 0.5757, 0.1832, 0.7193], ["O", 0.1183, 0.8064, 0.7591], ["Si", 0.9117, 0.302, 0.8723], ["Al", 0.6813, 0.2313, 0.7721], ["Al", 0.0972, 0.7109, 0.7283], ["Si", 0.4847, 0.1692, 0.9465], ["O", 0.2891, 0.302, 0.9709], ["Al", 0.6425, 0.0365, 0.8719], ["Si", 0.1747, 0.4102, 0.7186], ["O", 0.0197, 0.0228, 0.6393], ["O", 0.048, 0.7419, 0.6901], ["O", 0.7079, 0.5603, 0.6878], ["O", 0.6915, 0.9178, 0.8636], ["O", 0.8016, 0.8828, 0.7711], ["O", 0.8326, 0.8307, 0.6717], ["O", 0.4595, 0.1786, 0.9131], ["Al", 0.157, 0.9101, 0.6752], ["Al", 0.6186, 0.7872, 0.8395], ["O", 0.2705, 0.7589, 0.7193], ["Si", 0.9069, 0.377, 0.7217], ["Si", 0.7702, 0.5309, 0.7955], ["O", 0.4631, 0.9725, 0.8616], ["O", 0.3507, 0.895, 0.7965], ["O", 0.7518, 0.2656, 0.7356]]}, "definitions": "The barrier for holes is the channel's valence edge less the insulator's, and that for electrons is the insulator's conduction edge less the channel's. By our own rule, the glass's valence edge passes over one filled level for every 20 anions, which in oxides usually puts it 0.2 to 0.7 eV under the highest, and with nitrogen can put it further. Its conduction edge passes over up to as many empty levels that are spread over fewer than ten atoms.", "run_times": ["r²SCAN and HSE06 on the channel's crystal (4 atoms): 11 s on 16 vCPUs (Intel Xeon).", "melt, quench and vibrations of the glass with PET-MAD, 6 runs (121 atoms): 1,973 to 2,787 s each on 4 vCPUs (AMD EPYC).", "r²SCAN relaxation of the glass in the DFT code, 6 runs (121 atoms): 88 to 274 s each on 16 vCPUs (AMD EPYC).", "levels of the glass in the DFT code, once with HSE06 and twice with dielectric-dependent PBE0, 6 runs (121 atoms): 221 to 248 s each on 16 vCPUs (AMD EPYC).", "melt and quench of the insulator on the channel with PET-MAD, 10 runs (298 atoms): 696 to 2,101 s each on 16 vCPUs (AMD EPYC, Intel Xeon).", "r²SCAN relaxation of the stack in the DFT code, 10 runs (388 atoms): 343 to 604 s each on 16 vCPUs (AMD EPYC, Intel Xeon)."]}